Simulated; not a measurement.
{"formula": "C2H12ClNNa2O8P2", "space_group": "P2_1/m", "property": "phonon spectrum", "method": {"name": "harmonic phonons by finite displacements in r²SCAN+rVV10", "program": "The DFT code for the forces and phonopy 4.13 for the interpolation, with our own scripts for the force constants and sums", "known_error": "In our tests of r²SCAN on insulators without moments, the highest optical frequency at Γ, without any longitudinal shift, was typically 1.3% from the measured one (91 crystals) and the entropy at 298 K 1.2% (62), with nine in ten within about 6 and 4%, but one soft polar mode was 30% too low."}, "notes": ["The force constants are from frozen waves at 8 distinct wavevectors, on a superlattice that is at least 10 Å across.", "The LO–TO splitting is from Born charges and ε∞ found by perturbation theory with r²SCAN.", "The optical frequencies at Γ are without the shift of the longitudinal modes.", "The sums over the modes are given whether or not the crystal survives to each temperature, and leave out anharmonicity and thermal expansion.", "An instability between the calculated wavevectors could be missed, as could a weak one to a uniform strain.", "The Debye temperature is that of a Debye spectrum with the same mean frequency, and can lie far from the usual one, which rests on the sound waves.", "The dispersion's lines are in the reciprocal axes of the conventional cell, and run from Γ up to the wave that doubles the primitive cell. A point with * is interpolated, which is least sure for the lowest branches, and can make a real mode imaginary. At ζ = 0 the longitudinal modes have their shift for that direction. Only the lowest and the highest modes are listed, and … stands for the rest.", "Wavevectors q are in the reciprocal axes of the conventional cell.", "The remaining notes are on the crystal's structure and ground state.", "The gap in r²SCAN+rVV10 is typically 20 to 30% too narrow, by our tests."], "caution": "Some of these results are doubtful; see the notes after them.", "values": {"has_imaginary_modes": false, "highest_frequency_cm-1": 3698, "optical_frequencies_at_gamma_cm-1": [46, 66, 80, 83, 85, 86, 100, 104, 106, 114, 124, 128, 130, 130, 139, 139, 141, 145, 151, 155, 156, 164, 167, 174, 176, 176, 186, 188, 194, 201, 211, 214, 214, 220, 223, 223, 223, 229, 230, 233, 236, 240, 241, 245, 249, 251, 254, 261, 271, 272, 277, 279, 285, 301, 315, 319, 324, 339, 343, 353, 355, 393, 411, 438, 448, 459, 471, 475, 476, 491, 493, 502, 524, 531, 533, 541, 544, 550, 562, 566, 568, 591, 597, 610, 617, 645, 653, 660, 661, 670, 691, 781, 787, 890, 897, 903, 920, 922, 930, 933, 936, 938, 956, 1018, 1019, 1021, 1037, 1065, 1069, 1083, 1090, 1101, 1110, 1176, 1185, 1189, 1207, 1209, 1214, 1264, 1264, 1282, 1292, 1334, 1338, 1397, 1397, 1477, 1480, 1483, 1485, 1571, 1573, 1631, 1633, 1636, 1637, 1651, 1652, 1655, 1656, 2565, 2575, 2649, 2728, 2990, 2993, 3031, 3031, 3102, 3102, 3107, 3109, 3112, 3113, 3127, 3127, 3518, 3522, 3523, 3531, 3684, 3685, 3686, 3690], "highest_longitudinal_frequency_at_gamma_cm-1": 3698, "frequencies_at_zone_boundary_cm-1": {"q = (0, 0, 1/2)": [32, 45, 50, 52, 67, 67, 77, 80, 90, 96, 100, 106, 115, 118, 122, 134, 134, 134, 142, 144, 145, 151, 155, 162, 162, 163, 169, 170, 179, 192, 195, 198, 207, 209, 212, 215, 219, 221, 226, 226, 230, 232, 234, 235, 240, 241, 248, 253, 257, 257, 260, 264, 268, 272, 277, 296, 305, 315, 319, 325, 338, 346, 354, 362, 394, 410, 436, 449, 459, 471, 475, 479, 490, 496, 502, 511, 537, 539, 544, 548, 551, 563, 567, 568, 590, 598, 614, 615, 648, 650, 660, 661, 672, 688, 781, 787, 890, 897, 903, 920, 921, 930, 935, 936, 938, 953, 1019, 1019, 1020, 1037, 1065, 1069, 1083, 1089, 1101, 1110, 1181, 1182, 1207, 1210, 1216, 1221, 1263, 1264, 1283, 1295, 1334, 1338, 1398, 1398, 1478, 1480, 1483, 1485, 1572, 1573, 1630, 1633, 1638, 1644, 1651, 1652, 1655, 1656, 2565, 2575, 2654, 2815, 2993, 3008, 3031, 3031, 3102, 3102, 3107, 3108, 3112, 3114, 3127, 3127, 3518, 3522, 3523, 3531, 3685, 3685, 3690, 3690], "q = (0, 1/2, 0)": [40, 40, 45, 45, 63, 63, 80, 80, 95, 95, 103, 103, 115, 115, 126, 126, 131, 131, 139, 139, 150, 150, 155, 155, 170, 170, 175, 175, 184, 184, 195, 195, 207, 207, 213, 213, 219, 219, 224, 224, 232, 232, 236, 236, 240, 240, 250, 250, 253, 253, 265, 265, 272, 272, 285, 285, 307, 307, 327, 327, 341, 341, 355, 355, 397, 397, 455, 455, 467, 467, 475, 475, 492, 492, 515, 515, 538, 538, 539, 539, 552, 552, 570, 570, 594, 594, 627, 627, 645, 645, 665, 665, 683, 683, 788, 788, 899, 899, 914, 914, 929, 929, 936, 936, 950, 950, 1019, 1019, 1028, 1028, 1068, 1068, 1087, 1087, 1104, 1104, 1179, 1179, 1202, 1202, 1209, 1209, 1264, 1264, 1289, 1289, 1336, 1336, 1397, 1397, 1479, 1479, 1484, 1484, 1572, 1572, 1632, 1632, 1638, 1638, 1651, 1651, 1656, 1656, 2570, 2570, 2707, 2707, 2991, 2991, 3031, 3031, 3102, 3102, 3110, 3110, 3113, 3113, 3127, 3127, 3520, 3520, 3530, 3530, 3685, 3685, 3688, 3688], "q = (0, 1/2, 1/2)": [41, 41, 44, 44, 74, 74, 79, 79, 90, 90, 105, 105, 116, 116, 128, 128, 132, 132, 139, 139, 147, 147, 160, 160, 166, 166, 171, 171, 184, 184, 191, 191, 211, 211, 214, 214, 219, 219, 226, 226, 231, 231, 237, 237, 240, 240, 248, 248, 252, 252, 266, 266, 273, 273, 287, 287, 310, 310, 325, 325, 341, 341, 356, 356, 397, 397, 453, 453, 466, 466, 474, 474, 491, 491, 516, 516, 534, 534, 539, 539, 556, 556, 570, 570, 594, 594, 624, 624, 645, 645, 666, 666, 677, 677, 785, 785, 898, 898, 910, 910, 930, 930, 935, 935, 944, 944, 1018, 1018, 1028, 1028, 1068, 1068, 1087, 1087, 1105, 1105, 1186, 1186, 1206, 1206, 1210, 1210, 1264, 1264, 1289, 1289, 1336, 1336, 1397, 1397, 1479, 1479, 1484, 1484, 1572, 1572, 1631, 1631, 1641, 1641, 1652, 1652, 1656, 1656, 2570, 2570, 2726, 2726, 2996, 2996, 3031, 3031, 3102, 3102, 3109, 3109, 3113, 3113, 3127, 3127, 3521, 3521, 3527, 3527, 3686, 3686, 3688, 3688], "q = (1/2, 0, 1/2)": [55, 58, 69, 77, 86, 86, 88, 105, 108, 113, 114, 117, 122, 122, 130, 134, 136, 139, 140, 142, 142, 149, 156, 157, 158, 163, 174, 185, 190, 191, 193, 194, 199, 209, 210, 213, 215, 217, 222, 227, 229, 231, 231, 231, 236, 237, 248, 252, 252, 254, 263, 268, 276, 277, 279, 280, 304, 318, 319, 326, 336, 337, 339, 343, 404, 432, 433, 448, 461, 469, 486, 490, 490, 497, 504, 518, 522, 530, 539, 547, 552, 552, 573, 588, 591, 597, 618, 629, 640, 644, 656, 656, 665, 681, 786, 792, 887, 902, 906, 911, 921, 922, 923, 938, 949, 961, 1017, 1018, 1024, 1055, 1069, 1073, 1100, 1100, 1101, 1139, 1175, 1177, 1191, 1191, 1211, 1214, 1263, 1265, 1290, 1298, 1337, 1339, 1396, 1396, 1479, 1479, 1481, 1482, 1574, 1577, 1632, 1634, 1636, 1643, 1651, 1653, 1654, 1657, 2573, 2585, 2634, 2664, 2985, 2986, 3031, 3031, 3098, 3099, 3104, 3104, 3127, 3127, 3128, 3134, 3520, 3526, 3527, 3539, 3687, 3688, 3691, 3691], "q = (1/2, 1/2, 1/2)": [64, 64, 77, 77, 84, 84, 97, 97, 103, 103, 112, 112, 122, 122, 128, 128, 139, 139, 142, 142, 146, 146, 162, 162, 164, 164, 176, 176, 184, 184, 197, 197, 201, 201, 214, 214, 219, 219, 226, 226, 229, 229, 233, 233, 240, 240, 244, 244, 254, 254, 266, 266, 272, 272, 280, 280, 310, 310, 326, 326, 333, 333, 343, 343, 410, 410, 451, 451, 468, 468, 487, 487, 489, 489, 508, 508, 531, 531, 540, 540, 551, 551, 581, 581, 598, 598, 622, 622, 640, 640, 660, 660, 670, 670, 790, 790, 898, 898, 906, 906, 919, 919, 932, 932, 955, 955, 1018, 1018, 1037, 1037, 1072, 1072, 1100, 1100, 1122, 1122, 1176, 1176, 1190, 1190, 1213, 1213, 1264, 1264, 1294, 1294, 1338, 1338, 1396, 1396, 1479, 1479, 1481, 1481, 1576, 1576, 1635, 1635, 1637, 1637, 1651, 1651, 1657, 1657, 2579, 2579, 2649, 2649, 2986, 2986, 3031, 3031, 3099, 3099, 3104, 3104, 3127, 3127, 3130, 3130, 3523, 3523, 3533, 3533, 3689, 3689, 3690, 3690], "q = (1/2, 0, 0)": [65, 73, 75, 75, 79, 84, 92, 95, 103, 107, 112, 113, 124, 129, 132, 132, 137, 138, 140, 142, 143, 149, 158, 158, 161, 167, 169, 179, 181, 187, 189, 195, 204, 206, 208, 212, 221, 222, 223, 226, 228, 229, 233, 235, 237, 238, 250, 252, 256, 258, 258, 268, 271, 278, 281, 284, 308, 312, 316, 329, 334, 338, 340, 343, 408, 432, 432, 448, 461, 468, 486, 488, 496, 497, 503, 513, 526, 529, 533, 538, 550, 563, 572, 590, 593, 598, 617, 628, 640, 645, 656, 657, 664, 682, 785, 792, 887, 902, 906, 911, 921, 921, 923, 938, 949, 961, 1018, 1018, 1025, 1056, 1069, 1073, 1098, 1100, 1101, 1137, 1175, 1176, 1192, 1193, 1211, 1214, 1262, 1264, 1290, 1300, 1337, 1339, 1396, 1396, 1479, 1479, 1481, 1482, 1574, 1578, 1628, 1629, 1637, 1648, 1651, 1652, 1656, 1657, 2573, 2584, 2634, 2666, 2986, 2987, 3031, 3031, 3098, 3099, 3104, 3104, 3126, 3127, 3129, 3132, 3520, 3526, 3527, 3539, 3687, 3688, 3690, 3693], "q = (1/2, 1/2, 0)": [70, 70, 78, 78, 85, 85, 92, 92, 100, 100, 115, 115, 121, 121, 128, 128, 138, 138, 141, 141, 151, 151, 161, 161, 164, 164, 170, 170, 185, 185, 192, 192, 205, 205, 211, 211, 221, 221, 227, 227, 230, 230, 233, 233, 238, 238, 245, 245, 257, 257, 272, 272, 273, 273, 277, 277, 312, 312, 322, 322, 336, 336, 343, 343, 411, 411, 451, 451, 468, 468, 487, 487, 490, 490, 509, 509, 529, 529, 535, 535, 554, 554, 583, 583, 597, 597, 622, 622, 640, 640, 660, 660, 671, 671, 790, 790, 897, 897, 906, 906, 919, 919, 932, 932, 955, 955, 1018, 1018, 1037, 1037, 1073, 1073, 1100, 1100, 1121, 1121, 1177, 1177, 1191, 1191, 1213, 1213, 1263, 1263, 1294, 1294, 1338, 1338, 1396, 1396, 1479, 1479, 1481, 1481, 1576, 1576, 1629, 1629, 1640, 1640, 1653, 1653, 1656, 1656, 2579, 2579, 2650, 2650, 2987, 2987, 3031, 3031, 3099, 3099, 3104, 3104, 3127, 3127, 3130, 3130, 3523, 3523, 3533, 3533, 3688, 3688, 3691, 3691]}, "dispersion_cm-1": {"(ζ, 0, 0)": {"ζ = 0": [0, 0, 0, 46, 66, 80, 83, 86, 86, 100, 104, 106, 114, 124, 128, 130, 130, "…", 3540, 3684, 3686, 3690, 3697], "ζ = 1/4*": [39, 45, 59, 72, 75, 86, 88, 94, 97, 103, 104, 116, 118, 123, 126, "…", 3540, 3686, 3687, 3689, 3695], "ζ = 1/2": [65, 73, 75, 75, 79, 83, 92, 95, 103, 107, 112, 113, 124, 129, 132, "…", 3539, 3687, 3689, 3690, 3693]}, "(0, ζ, 0)": {"ζ = 0": [0, 0, 0, 47, 66, 80, 83, 85, 86, 100, 104, 106, 114, 125, 128, 130, 130, "…", 3531, 3684, 3685, 3686, 3690], "ζ = 1/4*": [22, 24, 34, 47, 61, 76, 78, 84, 92, 98, 101, 111, 112, 119, 125, "…", 3531, 3685, 3685, 3687, 3689], "ζ = 1/2": [40, 40, 45, 45, 63, 63, 80, 80, 95, 95, 103, 103, 115, 115, 126, 126, 131, 131, 139, 139, 150, 150, 155, 155, 170, 170, 175, 175, 184, 184, "…", 3127, 3127, 3520, 3520, 3530, 3530, 3685, 3685, 3688, 3688]}, "(0, 0, ζ)": {"ζ = 0": [0, 0, 0, 46, 66, 80, 83, 85, 86, 100, 104, 106, 116, 124, 129, 130, 130, "…", 3532, 3684, 3686, 3690, 3690], "ζ = 1/4*": [19, 25, 42, 54, 60, 71, 79, 83, 90, 99, 104, 104, 116, 123, 125, "…", 3532, 3685, 3686, 3690, 3690], "ζ = 1/2": [32, 45, 50, 52, 67, 67, 77, 80, 90, 96, 100, 106, 115, 118, 122, "…", 3522, 3523, 3531, 3685, 3685, 3690, 3690]}}, "density_of_states": {"bin_width_cm-1": 200, "percent_of_modes": [19, 19, 13, 6, 6, 8, 6, 4, 5, 0, 0, 0, 1, 1, 1, 6, 0, 2, 2]}, "mean_frequency_cm-1": 992, "mean_frequency_by_element_cm-1": {"Na": 194, "C": 802, "P": 612, "O": 460, "N": 731, "H": 1667, "Cl": 142}, "debye_temperature_of_the_mean_frequency_K": 1903, "widest_gap_cm-1": 908, "branch_groups": [{"branches": 64, "range_cm-1": [0, 369], "kinetic_energy_percent": {"O": 46, "Na": 19}}, {"branches": 30, "range_cm-1": [393, 692], "kinetic_energy_percent": {"H": 48, "O": 31, "P": 11}}, {"branches": 2, "range_cm-1": [781, 792], "kinetic_energy_percent": {"C": 50, "H": 32}}, {"branches": 10, "range_cm-1": [887, 961], "kinetic_energy_percent": {"H": 47, "O": 29, "P": 11}}, {"branches": 4, "range_cm-1": [1017, 1056], "kinetic_energy_percent": {"O": 34, "C": 26, "H": 23, "P": 14}}, {"branches": 2, "range_cm-1": [1065, 1073], "kinetic_energy_percent": {"H": 73, "C": 14}}, {"branches": 4, "range_cm-1": [1083, 1139], "kinetic_energy_percent": {"C": 31, "O": 30, "H": 18, "P": 17}}, {"branches": 6, "range_cm-1": [1175, 1223], "kinetic_energy_percent": {"O": 37, "P": 27, "H": 22, "C": 12}}, {"branches": 2, "range_cm-1": [1262, 1266], "kinetic_energy_percent": {"H": 55, "C": 33, "N": 11}}, {"branches": 2, "range_cm-1": [1282, 1303], "kinetic_energy_percent": {"H": 88}}, {"branches": 2, "range_cm-1": [1334, 1339], "kinetic_energy_percent": {"H": 88}}, {"branches": 2, "range_cm-1": [1396, 1398], "kinetic_energy_percent": {"H": 84, "C": 16}}, {"branches": 4, "range_cm-1": [1477, 1485], "kinetic_energy_percent": {"H": 96}}, {"branches": 2, "range_cm-1": [1571, 1579], "kinetic_energy_percent": {"H": 88, "N": 11}}, {"branches": 8, "range_cm-1": [1628, 1657], "kinetic_energy_percent": {"H": 95}}, {"branches": 2, "range_cm-1": [2565, 2585], "kinetic_energy_percent": {"H": 92}}, {"branches": 2, "range_cm-1": [2634, 2815], "kinetic_energy_percent": {"H": 93}}, {"branches": 2, "range_cm-1": [2985, 3009], "kinetic_energy_percent": {"H": 93}}, {"branches": 2, "range_cm-1": [3031, 3031], "kinetic_energy_percent": {"H": 97}}, {"branches": 8, "range_cm-1": [3098, 3134], "kinetic_energy_percent": {"H": 92}}, {"branches": 4, "range_cm-1": [3518, 3544], "kinetic_energy_percent": {"H": 95}}, {"branches": 4, "range_cm-1": [3684, 3698], "kinetic_energy_percent": {"H": 94}}], "zero_point_energy_meV_per_atom": 184.5, "vibrational_free_energy_meV_per_atom": {"50 K": 184, "100 K": 183, "200 K": 177, "298 K": 166, "600 K": 108, "1000 K": -9}, "vibrational_entropy_J_per_K_mol_atoms": {"50 K": 1.0, "100 K": 3.5, "200 K": 8.7, "298 K": 13.0, "600 K": 23.3, "1000 K": 32.8}, "isochoric_heat_capacity_J_per_K_mol_atoms": {"50 K": 2.1, "100 K": 5.4, "200 K": 9.6, "298 K": 12.2, "600 K": 17.1, "1000 K": 20.2}, "isochoric_specific_heat_at_298_K_J_per_g_K": 1.07, "mean_on_site_force_constant_N_per_m": {"Na": 59, "C": 714, "P": 987, "O": 427, "N": 912, "H": 238, "Cl": 50}, "rms_displacement_along_one_axis_at_298_K_Å": {"Na": 0.135, "C": 0.127, "P": 0.104, "O": 0.133, "N": 0.12, "H": 0.194, "Cl": 0.141}, "rms_displacement_along_one_axis_at_0_K_Å": {"Na": 0.068, "C": 0.064, "P": 0.046, "O": 0.069, "N": 0.063, "H": 0.142, "Cl": 0.064}, "rms_displacement_by_axis_at_298_K_Å": {"Na": {"a": 0.13, "b": 0.131, "c": 0.138}, "C": {"a": 0.137, "b": 0.132, "c": 0.104}, "P": {"a": 0.099, "b": 0.107, "c": 0.105}, "O": {"a": 0.128, "b": 0.142, "c": 0.129}, "N": {"a": 0.098, "b": 0.121, "c": 0.133}, "H": {"a": 0.2, "b": 0.203, "c": 0.178}, "Cl": {"a": 0.117, "b": 0.137, "c": 0.164}}}, "structure": {"cell": {"a": 5.454, "b": 10.269, "c": 10.202, "beta": 104.71}, "sites": [["Na", "2a", 0, 0, 0], ["Na", "2e", 0.3293, 0.25, 0.9916], ["C", "2e", 0.2373, 0.25, 0.3669], ["C", "2e", 0.2625, 0.25, 0.52], ["P", "4f", 0.3741, 0.0987, 0.317], ["O", "4f", 0.2025, 0.5102, 0.3581], ["O", "4f", 0.2434, 0.0636, 0.8537], ["O", "4f", 0.3381, 0.0953, 0.1665], ["O", "4f", 0.3546, 0.5885, 0.5992], ["N", "2e", 0.9602, 0.25, 0.296], ["H", "2e", 0.4614, 0.25, 0.5759], ["H", "2e", 0.9253, 0.25, 0.1903], ["H", "4f", 0.1308, 0.6707, 0.6736], ["H", "4f", 0.1241, 0.0577, 0.7655], ["H", "4f", 0.1722, 0.1638, 0.5494], ["H", "4f", 0.265, 0.5429, 0.4558], ["H", "4f", 0.3933, 0.0144, 0.8476], ["Cl", "2e", 0.8106, 0.25, 0.9749]], "relaxed_in": "r²SCAN+rVV10", "starting_structure": "a measured one from the Crystallography Open Database"}, "ground_state": {"method": "r²SCAN+rVV10", "program": "dft", "energy_above_hull_meV_per_atom": 76, "magnetic_order": "none"}, "notes_on_the_results": {"notes": ["The zone's boundary is listed only where a wave doubles the cell. The softest mode there has 38% of its kinetic energy on O, 20% on Na, 16% on Cl and 15% on P, and moves the atoms mostly along a.", "The displacements are rough, since they rest on long waves that slide layers, chains or molecules past one another."]}, "run_times": {"this_property": ["r²SCAN+rVV10 single point, 406 runs: from 9 s (56 atoms, 32 k-points) to 82 s (112 atoms, 16 k-points) on 16 vCPUs, summing to 2.9 h.", "r²SCAN DFPT permittivity and Born charges with their ground state (56 atoms, 20 k-points, further k-points of its own for the field's response): 22 s on 16 vCPUs (AMD EPYC).", "phonopy, phonon spectrum and thermal properties from given force constants (56 atoms): 24 s on 4 vCPUs (AMD EPYC).", "phonopy, phonon density of states from given force constants (56 atoms): 8 s on 4 vCPUs (AMD EPYC).", "phonopy, phonon dispersion from given force constants (56 atoms): 3 s on 4 vCPUs (AMD EPYC).", "Together these used 46 vCPU-hours."]}}